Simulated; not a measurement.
{"formula": "La(SeO3)F", "space_group": "P2_1/c", "property": "relaxed structure and formation energy", "method": {"name": "r²SCAN", "program": "dft", "known_error": "On oxides and halides in our tests, it missed measured formation enthalpies by 0.07 eV per atom and volumes by 1% on average. Its competing phases and elements may have used any of our builds. Put on one zero, their energies agreed within 0.13 meV per atom in nine of ten, but about one magnetic run in fifty ended in another state."}, "notes": ["The hull is built from a list of measured and predicted phases of these elements, in the same method. Most of those were relaxed by a learned potential and then loosely by DFT, which in a few left the potential's cell as it was.", "A label such as O1 counts that element's sites, in the structure's order.", "A crystal with this formula and space group has been made, but this one began from another, predicted structure, and needn't have the same arrangement of atoms.", "The formation energy is relative to double hcp La, trigonal Se, O₂ molecules and F₂ molecules.", "The gap in r²SCAN is typically 20 to 30% too narrow, by our tests."], "structure": {"cell": {"a": 6.918, "b": 7.191, "c": 7.596, "beta": 102.03}, "sites": [["La", "4e", 0.1521, 0.129, 0.3181], ["Se", "4e", 0.3481, 0.6101, 0.2874], ["O", "4e", 0.1807, 0.0389, 0.6523], ["O", "4e", 0.1817, 0.7113, 0.7804], ["O", "4e", 0.4922, 0.6772, 0.1457], ["F", "4e", 0.1732, 0.1111, 0.0135]], "relaxed_in": "r²SCAN", "before_relaxation": {"source": "a guess, made by putting other elements into another crystal's structure, and relaxing or resizing it with learned potentials", "space_group": "P2_1/c", "cell": {"a": 6.864, "b": 7.208, "c": 7.594, "beta": 99.94}, "sites": [["La", "4e", 0.1492, 0.1311, 0.3193], ["Se", "4e", 0.3479, 0.6113, 0.2847], ["O", "4e", 0.1807, 0.0352, 0.6503], ["O", "4e", 0.1816, 0.7105, 0.783], ["O", "4e", 0.4945, 0.6811, 0.1413], ["F", "4e", 0.172, 0.1121, 0.015]]}}, "values": {"formation_energy_eV_per_atom": -2.573, "energy_above_hull_meV_per_atom": 22, "cohesive_energy_eV_per_atom": 5.22, "band_gap_eV": 4.79, "gap_is_direct": false, "least_direct_gap_eV": 4.86, "density_g_per_cm3": 5.12, "volume_Å3_per_atom": 15.4, "magnetic_order": "none", "dimensions_of_bonding": 3, "is_polar": false, "nearest_neighbours_Å": {"Se–O": 1.68, "La–F": 2.35}, "neighbours": {"La": "2 F at 2.35 and 2.37 Å and 6 O at 2.44 to 2.73 Å", "Se": "3 O (1 at 1.68, 1 at 1.72 and 1 at 1.75 Å) [SeO₃ trigonal pyramid]", "O1": "1 Se at 1.75 Å and 3 La (1 at 2.59, 1 at 2.65 and 1 at 2.73 Å)", "O2": "1 Se at 1.72 Å and 2 La at 2.48 and 2.55 Å", "O3": "1 Se at 1.68 Å and 1 La at 2.44 Å", "F": "2 La at 2.35 and 2.37 Å (124° apart)"}, "lowest_mixture_of_other_formulas": [{"formula": "La3(SeO3)4F", "space_group": "P6_3mc", "share_of_atoms": 0.833, "formation_energy_eV_per_atom": -2.213, "structure_is_by_analogy": true}, {"formula": "LaF3", "space_group": "P-3c1", "share_of_atoms": 0.167, "formation_energy_eV_per_atom": -4.508, "structure_is_from": "the Materials Project"}], "energy_above_that_mixture_meV_per_atom": 22}, "notes_on_the_results": {"notes": ["DFT reaches this structure both by itself and after a learned potential has taken the relaxation's first steps. No distortion of lower symmetry was looked for, except any that an order of spins or orbitals brings, so the crystal may be unstable against one.", "Through its 6 O and 2 F, La shares edges with 5 La and 1 Se, and corners with 4 Se. Through its 3 O, Se shares an edge with 1 La, and corners with 4 La.", "Another structure of this formula, one from the Materials Project in space group P2_1/c too but with its atoms arranged differently, lies 18 meV per atom below the crystal. That structure has a formation energy of −2.591 eV per atom and 15.2 Å³ per atom, and is listed with 72 atoms in its primitive cell. On its own mesh of k-points, that structure's gap is 4.3 eV in r²SCAN.", "The relaxed crystal is itself among the listed phases.", "No moments survive from a start with parallel spins.", "The band gap is indirect, from a point near k = (0.2, 0, 0.33) to the zone-boundary point k = (0, 0.5, 0.5). The least direct gap lies at a point near k = (0.03, 0.28, 0.23). Here k is in the reciprocal axes of the conventional cell."]}, "run_times": {"relaxation_and_ground_state": ["The learned potential PET-MAD, first guess at the structure, which DFT may not use (24 atoms): 19 s on 4 vCPUs (AMD EPYC).", "r²SCAN single point, 2 runs (24 atoms, 24 k-points, spin-polarised): 27 to 28 s each on 4 vCPUs (Intel Xeon).", "r²SCAN single point (24 atoms, 120 k-points): 20 s on 16 vCPUs (Intel Xeon).", "r²SCAN relaxation, 2 runs (24 atoms): 9 s (3×3×3 k-mesh, 6 steps) and 15 s (24 k-points, 8 steps) on 16 vCPUs (Intel Xeon).", "r²SCAN single point with band energies, 3 runs (24 atoms, 24 k-points): from 6 s (bands at 17 k-points) to 26 s (bands at 86 k-points) on 16 vCPUs (Intel Xeon), summing to 49 s.", "Together these used 30 vCPU-minutes."]}}